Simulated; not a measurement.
{"formula": "KCaBr3", "space_group": "Pnma", "property": "relaxed structure and formation energy", "method": {"name": "r²SCAN+rVV10", "program": "dft", "known_error": "On compounds with a large volume per atom in our tests, it missed measured formation enthalpies by 0.06 eV per atom and volumes by 1.7% on average. Its competing phases and elements may have used any of our builds. Put on one zero, their energies agreed within 0.13 meV per atom in nine of ten, but about one magnetic run in fifty ended in another state."}, "notes": ["A learned potential took the relaxation's first steps, and DFT finished it. No distortion of lower symmetry was looked for, except any that an order of spins or orbitals brings, so the crystal may be unstable against one.", "The hull is built from a list of measured and predicted phases of these elements, in the same method. Most of those were relaxed by a learned potential and then loosely by DFT, which in a few left the potential's cell as it was.", "A label such as Br1 counts that element's sites, in the structure's order.", "The formation energy is relative to bcc K, fcc Ca and solid Br₂.", "The relaxed crystal is itself among the listed phases, one from the Materials Project.", "The gap of a halide in r²SCAN+rVV10 is typically 25 to 35% too narrow, by our tests."], "structure": {"cell": {"a": 8.004, "b": 10.889, "c": 7.442}, "sites": [["K", "4c", 0.086, 0.25, 0.4676], ["Ca", "4a", 0, 0, 0], ["Br", "4c", 0.4703, 0.25, 0.6145], ["Br", "8d", 0.1927, 0.5562, 0.6842]], "relaxed_in": "r²SCAN+rVV10", "before_relaxation": {"source": "a calculated one from the Materials Cloud three-dimensional crystals database, as copied in the data set Massive Atomic Diversity", "space_group": "Pnma", "cell": {"a": 7.945, "b": 10.869, "c": 7.515}, "sites": [["K", "4c", 0.0787, 0.25, 0.4721], ["Ca", "4a", 0, 0, 0], ["Br", "4c", 0.4693, 0.25, 0.6102], ["Br", "8d", 0.1976, 0.5561, 0.6922]]}}, "values": {"formation_energy_eV_per_atom": -2.196, "energy_above_hull_meV_per_atom": 9, "cohesive_energy_eV_per_atom": 3.71, "band_gap_eV": 5.43, "gap_is_direct": true, "least_direct_gap_eV": 5.43, "density_g_per_cm3": 3.27, "volume_Å3_per_atom": 32.43, "magnetic_order": "none", "dimensions_of_bonding": 3, "is_polar": false, "nearest_neighbours_Å": {"Ca–Br": 2.86, "K–Br": 3.24}, "neighbours": {"K": "8 Br at 3.24 to 3.80 Å [1 more Br at 4.43 Å]", "Ca": "6 Br (2 at 2.86 and 4 at 2.88 Å) [CaBr₆ octahedron]", "Br1": "2 Ca at 2.86 Å (144° apart) and 2 K at 3.24 and 3.26 Å", "Br2": "2 Ca at 2.88 Å (143° apart) and 3 K (1 at 3.27, 1 at 3.47 and 1 at 3.80 Å)"}, "lowest_mixture_of_other_formulas": [{"formula": "K2CaBr4", "space_group": "Pbam", "share_of_atoms": 0.7, "formation_energy_eV_per_atom": -2.138, "structure_is_from": "Alexandria"}, {"formula": "CaBr2", "space_group": "R-3m", "share_of_atoms": 0.3, "formation_energy_eV_per_atom": -2.298, "structure_is_from": "Alexandria"}], "energy_above_that_mixture_meV_per_atom": -11}, "notes_on_the_results": {"notes": ["Through its 6 Br, Ca shares corners with 6 Ca (Ca–Br–Ca 143 to 144°). That count leaves out K.", "The crystal lies 9 meV per atom above another structure of this formula, one from the Materials Project in space group Cmcm. That structure has a formation energy of −2.205 eV per atom and 31.7 Å³ per atom, and is listed with 10 atoms in its primitive cell. On its own mesh of k-points, that structure's gap is 5.0 eV in r²SCAN+rVV10.", "The CaBr₂ in the mixture lies 7 meV per atom below a measured form, which is in space group Pnnm (COD 4031227).", "No moments survive from a start with parallel spins.", "The band gap is direct, at Γ."]}, "run_times": {"relaxation_and_ground_state": ["r²SCAN+rVV10 single point (20 atoms, 18 k-points, spin-polarised): 23 s on 4 vCPUs (AMD EPYC).", "r²SCAN+rVV10 single point (20 atoms, 72 k-points): 10 s on 16 vCPUs (AMD EPYC).", "r²SCAN+rVV10 relaxation (20 atoms, 18 k-points, 4 steps): 8 s on 16 vCPUs (AMD EPYC).", "r²SCAN+rVV10 single point with band energies, 2 runs (20 atoms, 3×3×3 k-mesh): 7 s (bands at 8 k-points) and 16 s (bands at 54 k-points) on 16 vCPUs (AMD EPYC).", "r²SCAN+rVV10 single point with band energies (20 atoms, 3×3×3 k-mesh, bands at 4 k-points): 17 s on 4 vCPUs (AMD EPYC).", "Together these used 14 vCPU-minutes."]}}